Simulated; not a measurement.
{"formula": "Zr8C2N", "space_group": "C2/m", "property": "Bader charges", "method": {"name": "r²SCAN, with Bader's analysis of the density", "program": "our DFT code", "known_error": "In our tests on over 100 crystals, our DFT code's and VASP's mean charges of an element differed by 0.01 e in the median, and by about 0.3 e at most, in perchlorates, where our DFT code's match a calculation with all the electrons."}, "notes": ["Sites are numbered by element in the order of the structure's list, and are given only where an element's atoms differ by 0.05 e or more.", "A Bader charge is not an oxidation state: in a salt it's usually smaller, and in an alloy it also counts how the atoms share the space.", "Our own script averages the atoms' charges, and gives any maximum of the density on a bond between two like atoms of a non-metal or metalloid to those atoms.", "Electrons between the atoms, as in an electride, count as an atom's unless the density has a maximum there."], "values": {"mean_charges_e": {"Zr": 0.81, "C": -2.25, "N": -1.98}, "charges_of_unlike_sites_e": {"Zr1": 0.56, "Zr2": 1.32, "Zr3": 0.68}, "mean_basin_volumes_Å3": {"Zr": 19.7, "C": 15.4, "N": 12.3}}, "structure": {"cell": {"a": 10.449, "b": 7.726, "c": 4.971, "beta": 90.72}, "sites": [["Zr", "4i", 0.1755, 0, 0.7437], ["Zr", "4i", 0.3924, 0, 0.2483], ["Zr", "8j", 0.1025, 0.2082, 0.2404], ["C", "4i", 0.3887, 0, 0.7458], ["N", "2a", 0, 0, 0]], "relaxed_in": "r²SCAN", "starting_structure": "a calculated one from the Alexandria database"}, "ground_state": {"method": "r²SCAN", "program": "our DFT code", "energy_above_hull_meV_per_atom": 102, "magnetic_order": "none"}, "run_times": {"this_property": ["Our DFT code, r²SCAN single point with Bader charges (11 atoms, 480 k-points): 20 s on 16 vCPUs (AMD EPYC)."]}}